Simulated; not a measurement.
{"material": "amorphous Sb₃₆Te₃₉Se₂₅", "nominal_atomic_percent": {"Sb": 36.0, "Se": 25.0, "Te": 39.0}, "how_its_cells_were_made": "A learned potential (a NEP) cooled 6 melts of about 100 atoms (starting temperature 1200 K) at 0.7 K/ps, under 0.3 GPa, and another, PET-MAD, annealed them. VASP, in r²SCAN+rVV10 without spin, then relaxed each glass's atoms and volume at 0 K. The melts were cooled under a load, which was chosen to bring six trial glasses near their measured densities. So fast a quench leaves more disorder than a real glass has, and the composition may really crystallise or unmix.", "remarks": ["Some of these results are doubtful; see the notes after them."], "cells": 5, "density": {"method": "The volume that VASP's r²SCAN+rVV10 gave after the learned potential's quench.", "known_error": "It was about 4% under the measured density in 32 chalcogenide glasses and films.", "g_per_cm3": 5.61}, "thermal_conductivity": {"method": "Calculated by the harmonic theory of Allen and Feldman, in r²SCAN+rVV10 without spin, by our plane-wave PAW DFT code. That relaxed each cell's atoms again at its volume, to 0.003 eV/Å, and found its force constants by perturbation theory, at 300 eV and Γ. They were interpolated to 4×4×4 wavevectors, with the long-ranged forces of the Born charges. Those forces are left out in cells 4 and 5, where the filled and empty levels at that k-point, which may be a defect's, lie within 0.5 eV, and the levels there are smeared by 0.05 eV. A mode's diffusivity sums its couplings to the others by the heat flux, and we gave that sum's delta function a Gaussian's standard deviation of 0.28 to 0.3 meV, which is four spacings of the lower half of the modes. The modes have Bose–Einstein statistics, and the structure is frozen at every temperature. Anharmonicity, the long free paths of sound waves, any electrons' heat and a film's interfaces are left out.", "known_error": "It usually reads low, and it failed its check on changes. For about 35 chalcogenide glasses and films at room temperature, it gave a median of about 0.75 of the measured value, and 0.6 to 1.15 for eight in ten. Most bulk selenides read about 0.7, as did Ge₂Sb₂Te₅, the best-measured film, while one laboratory's films and two Te-rich glasses mostly read high. It followed the changes among bulk Ge–Ga–Se glasses, but among like tellurides it did worse than assuming none. Other temperatures are unchecked, and many such glasses soften or crystallise below 600 K.", "numerical_tests": "In tests on about ten chalcogenide cells, another k-point moved the value at 300 K by up to 4%, and the recommended 500 eV by about 1% at most. Leaving out the Born charges' forces lowered it by 2 to 6%. VASP's force constants, with our own sum, gave 7% more in one cell. Twice the atoms moved GeSe₂'s by −1 ± 3%.", "cautions": ["Some of these results are doubtful; see the notes after them."], "at_300_k_w_per_m_k": 0.166, "its_standard_error_over_the_cells": 0.003, "by_cell_at_300_k_w_per_m_k": {"1": 0.161, "2": 0.169, "3": 0.164, "4": 0.175, "5": 0.161}, "thermal_diffusivity_at_300_k_mm2_per_s": 0.138, "by_temperature_w_per_m_k": {"100 K": 0.153, "150 K": 0.161, "200 K": 0.164, "250 K": 0.165, "300 K": 0.166, "400 K": 0.167, "500 K": 0.167, "600 K": 0.167}, "notes_on_the_results": {"cautions": ["In cells 1 and 5, some interpolated modes away from Γ are imaginary, and are left out."]}}, "minimum_thermal_conductivity": {"method": "Cahill and Pohl's formula, for comparison, with the speeds of sound from Voigt's averages of VASP's r²SCAN+rVV10 elastic constants. For those a learned potential proposed how the ions follow a strain.", "known_error": "It reads high. For about 35 chalcogenides, the value at 300 K was a median 1.3 times the measured one, and 1.1 to 2.1 for eight in ten. Such cells' Young's moduli average about 14% under the measured ones, so the speeds are probably a little low.", "longitudinal_and_transverse_speeds_km_per_s": [2.24, 1.18], "at_300_k_w_per_m_k": 0.24, "at_high_temperature_w_per_m_k": 0.25}, "thermodynamics": {"method": "Our harmonic sums over the same r²SCAN+rVV10 modes of our DFT code, at constant volume.", "known_error": "They weren't checked against measurements. They leave out anharmonicity, expansion, the glass transition and the configurational entropy.", "heat_capacity_j_per_g_k": {"100 K": 0.181, "150 K": 0.2, "200 K": 0.208, "250 K": 0.212, "300 K": 0.215, "400 K": 0.217, "500 K": 0.218, "600 K": 0.219}, "vibrational_entropy_at_300_k_j_per_k_and_mole_of_atoms": 48.6, "zero_point_energy_mev_per_atom": 18.5}, "vibrations": {"method": "Our sums over the same harmonic r²SCAN+rVV10 modes and Allen–Feldman diffusivities of our DFT code, with the cells pooled. A participation ratio is 1 where all atoms share a mode's energy equally.", "known_error": "They weren't checked against measurements. In four cells of various glasses, VASP's wavenumbers agreed within about 5 cm⁻¹ (root mean square). So small a cell describes the lowest band poorly, and overstates a localised mode's participation ratio.", "columns": ["per cent of the modes", "their mean diffusivity in mm²/s", "per cent of the conductivity at 300 K", "their mean participation ratio at Γ", "per cent of the infrared intensity at Γ, by the Born charges of cells 1, 2 and 3"], "by_wavenumber_per_cm": {"0 to 20": [3.5, 0.491, 12.9, 0.43, 1.6], "20 to 40": [11.8, 0.278, 24.5, 0.49, 4.3], "40 to 60": [15.4, 0.196, 22.4, 0.49, 6.8], "60 to 80": [14.8, 0.142, 15.5, 0.44, 10.9], "80 to 100": [11.1, 0.106, 8.6, 0.34, 11.4], "100 to 120": [7.2, 0.073, 3.8, 0.22, 14.3], "120 to 140": [7.9, 0.069, 3.9, 0.2, 15.6], "140 to 160": [9.1, 0.066, 4.3, 0.23, 14.4], "160 to 180": [8.9, 0.041, 2.6, 0.18, 7.9], "180 to 200": [5.5, 0.029, 1.1, 0.11, 8.1], "200 to 220": [4.4, 0.015, 0.5, 0.07, 4.2], "220 to 240": [0.5, 0.002, 0.0, 0.02, 0.5]}}, "dielectric_response": {"method": "Perturbation theory in r²SCAN+rVV10 by our DFT code, on one shifted k-point, with the ions' part from the harmonic modes at Γ. One soft mode can dominate that part in a cell, so these are medians over cells 1, 2 and 3.", "known_error": "These weren't checked against measurements, and defect levels in a quenched cell's gap can inflate them. In 99 chalcogenide cells the electronic constant was a median 6% above that of a method in VASP, and the static one 9%. In cells 1, 2 and 3, the program warned that the k-points may be too few for this response.", "electronic_dielectric_constant": 17.0, "static_dielectric_constant": 53.0, "mean_born_charges_e": {"Sb": 3.59, "Se": -2.69, "Te": -1.68}}, "notes_on_the_results": {"remarks": ["1 of the 6 melts ended with crystallites or stacked layers, and is left out."]}, "run_times": ["r²SCAN+rVV10 relaxation, perturbation theory with a field and Allen–Feldman sums in our DFT code, 3 runs (100 atoms): 2,969 to 4,765 s each on 16 vCPUs (AMD EPYC).", "r²SCAN+rVV10 relaxation, perturbation theory and Allen–Feldman sums in our DFT code, 2 runs (100 atoms): 2,202 to 3,177 s each on 16 vCPUs (AMD EPYC)."]}